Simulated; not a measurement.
{"formula": "Ba4Sr3Ca", "space_group": "C2/m", "property": "Bader charges", "method": {"name": "r²SCAN, with Bader's analysis of the density", "program": "our DFT code", "known_error": "In our tests on over 100 crystals, our DFT code's and VASP's mean charges of an element differed by 0.01 e in the median, and by about 0.3 e at most, in perchlorates, where our DFT code's match a calculation with all the electrons."}, "notes": ["Sites are numbered by element in the order of the structure's list, and are given only where an element's atoms differ by 0.05 e or more.", "A Bader charge is not an oxidation state: in a salt it's usually smaller, and in an alloy it also counts how the atoms share the space.", "Our own script averages the atoms' charges, and gives any maximum of the density on a bond between two like atoms of a non-metal or metalloid to those atoms.", "Electrons between the atoms, as in an electride, count as an atom's unless the density has a maximum there."], "caution": "The crystal's structure or ground state is in some doubt; see the notes after the results.", "structure": {"cell": {"a": 29.521, "b": 4.439, "c": 7.623, "beta": 105.03}, "sites": [["Ba", "4i", 0.2515, 0, 0.2518], ["Ba", "4i", 0.3794, 0, 0.0416], ["Sr", "2a", 0, 0, 0], ["Sr", "4i", 0.1178, 0, 0.4582], ["Ca", "2d", 0, 0.5, 0.5]], "relaxed_in": "r²SCAN", "starting_structure": "a calculated one from the Alexandria database"}, "values": {"mean_charges_e": {"Ba": 0.27, "Sr": -0.01, "Ca": -1.04}, "charges_of_unlike_sites_e": {"Ba1": 0.32, "Ba2": 0.21, "Sr1": -0.26, "Sr2": 0.12}, "mean_basin_volumes_Å3": {"Ba": 57.0, "Sr": 58.8, "Ca": 77.9}}, "ground_state": {"method": "r²SCAN", "program": "our DFT code", "energy_above_hull_meV_per_atom": 6, "magnetic_order": "antiferromagnetic"}, "notes_on_the_results": {"notes": ["The remaining notes are on the crystal's structure and ground state.", "DFT often gives a metal weak moments that the real one lacks, so this one's may not be real."]}, "run_times": {"this_property": ["Our DFT code, r²SCAN single point with Bader charges, 2 runs (8 atoms, 192 k-points, spin-polarised): 3.1 to 12 min each on 16 vCPUs (AMD EPYC)."]}}